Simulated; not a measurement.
{"formula": "Ca2Ni6AlSi", "space_group": "R-3", "property": "plasma frequency and Fermi velocity", "method": {"name": "r²SCAN", "program": "The DFT code and BoltzTraP2 26.3.1", "known_error": "In our tests on 28 metals, its plasma frequencies missed the measured ones by 13% in the median and were mostly too high, most of all in the magnets Fe and FeSn, at 1.7 and 2.6 times the measured."}, "notes": ["BoltzTraP2 interpolated the bands from 1784 irreducible k-points. The sums over the Fermi surface are at 300 K, without spin–orbit coupling. The plasma frequency is Drude's, unscreened. All electrons are taken to have one mean free path λ, which isn't calculated. Correlations that make electrons heavier are left out."], "values": {"plasma_frequency_eV": 3.01, "rms_fermi_velocity_1e5_m_per_s": 2.77, "resistivity_times_mean_free_path_1e-16_ohm_m2": 16.7, "lowest_plasma_frequency_eV": 1.68, "highest_plasma_frequency_eV": 3.5, "resistivity_times_mean_free_path_along_best_axis_1e-16_ohm_m2": 12.6, "resistivity_times_mean_free_path_along_worst_axis_1e-16_ohm_m2": 48.0}, "structure": {"cell": {"a": 5.995, "c": 15.105}, "sites": [["Ca", "6c", 0, 0, 0.3026], ["Ni", "18f", 0.0514, 0.2517, 0.1327], ["Al", "3a", 0, 0, 0], ["Si", "3b", 0, 0, 0.5]], "relaxed_in": "r²SCAN", "starting_structure": "a calculated one from the Alexandria database"}, "ground_state": {"method": "r²SCAN", "program": "dft", "energy_above_hull_meV_per_atom": 99, "magnetic_order": "none"}, "notes_on_the_results": {"notes": ["The plasma frequency is 3.50 eV in the ab plane and 1.68 along c, with a root mean square of 3.01. On their own k-mesh, these sums have 0.71 states per eV and atom at the Fermi level.", "The resistivity times λ is 12.6 × 10⁻¹⁶ Ω m² in the ab plane and 48.0 along c, with a harmonic mean of 16.7."]}, "run_times": {"this_property": ["r²SCAN single point with band energies, 8 runs (10 atoms, 7×7×7 k-mesh): from 6 s (bands at 90 k-points) to 36 s (bands at 226 k-points) on 16 vCPUs, summing to 2.4 min.", "BoltzTraP2, band interpolation and Boltzmann transport, 4 runs (10 atoms, 6 bands): from 4 s (90 irreducible k-points) to 18 s (1,784 irreducible k-points) on 4 vCPUs (AMD EPYC), summing to 32 s.", "Together these used 41 vCPU-minutes."]}}